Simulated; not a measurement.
{"formula": "MnNpBr6", "space_group": "R-3", "property": "Bader charges", "method": {"name": "r²SCAN+U (U = 1.7 eV on Mn and 1 eV on Np), with Bader's analysis of the density", "program": "our DFT code", "known_error": "In our tests on over 100 crystals, our DFT code's and VASP's mean charges of an element differed by 0.01 e in the median, and by about 0.3 e at most, in perchlorates, where our DFT code's match a calculation with all the electrons."}, "notes": ["A Bader charge is not an oxidation state: in a salt it's usually smaller, and in an alloy it also counts how the atoms share the space.", "Our own script averages the atoms' charges, and gives any maximum of the density on a bond between two like atoms of a non-metal or metalloid to those atoms.", "The values leave out spin–orbit coupling.", "The remaining notes are on the crystal's structure and ground state.", "The ground state's moments on neptunium are the spins alone, without the orbital moments that spin–orbit coupling brings. The real moments on neptunium, and their order, may be quite different, or they may vanish.", "In our tests on five chlorides and bromides, the gap in r²SCAN with a U was up to 1.5 eV too narrow.", "r²SCAN+U can choose the wrong magnetic order, or give one to a crystal that really has none."], "values": {"mean_charges_e": {"Mn": 1.39, "Np": 2.18, "Br": -0.59}, "mean_basin_volumes_Å3": {"Mn": 12.5, "Np": 19.8, "Br": 36.6}}, "structure": {"cell": {"a": 6.82, "c": 18.824}, "sites": [["Mn", "3a", 0, 0, 0], ["Np", "3b", 0, 0, 0.5], ["Br", "18f", 0.0049, 0.3437, 0.7483]], "relaxed_in": "r²SCAN+U (U = 1.7 eV on Mn and 1 eV on Np)", "starting_structure": "a calculated one from the Alexandria database"}, "ground_state": {"method": "r²SCAN+U", "program": "our DFT code", "energy_above_hull_meV_per_atom": 14, "magnetic_order": "ferromagnetic"}, "run_times": {"this_property": ["Our DFT code, r²SCAN+U single point with Bader charges (8 atoms, 256 k-points, spin-polarised): 32 s on 16 vCPUs (Intel Xeon)."]}}